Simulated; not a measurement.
{"fragment": "SiCl3CH3", "formula": "SiCH3Cl3", "face": "Mo₃Si(110)", "about": "Part of a network of reactions for the thermal atomic layer deposition of Mo3Si on itself. The slab was cut from the crystal at rev-vdW-DF2's lattice (a = 4.891 Å), and is 6.7 Å thick, with its lowest 44% of atoms held and Si outermost. In rev-vdW-DF2 it had the lowest surface energy of 15 endings of 5 low-index faces that aren't polar, each in its smallest cell, at chemical potentials midway between those of the film's equilibria with its two neighbouring solids. In rev-vdW-DF2's tests of this slab with Cl, CO and an adatom, a finer k-mesh than the energies' moved an energy of adsorption by up to 0.008 eV (0.5%), a wider cell (where the site was the same) by 0.005 eV (0.3%), and more held layers by 0.05 eV (3.1%), where the percentages are of those energies' mean size.", "method": "Plane-wave PAW DFT. rev-vdW-DF2 made the structures and vibrations, from starts that learned potentials proposed, and r²SCAN+rVV10, optB88-vdW and RPBE are single points on those structures. optB88-vdW is close kin to rev-vdW-DF2, so their agreement shows little, and RPBE has no dispersion, so it binds large fragments too weakly. A star marks what is adsorbed. Each fragment is alone in its cell on a clean face, where a film that grows is crowded and rough. Energies are electronic, with no zero-point energy unless they say so. The slab is Mo48Si24, with its lowest 32 atoms held, in a cell of 1.35 nm² by 25 Å, with a dipole correction. Its k-mesh is 2×2 shifted for structures and 3×3 shifted for energies, which are extrapolated from a Gaussian smearing of 0.2 eV. Each energy had a search for lower electronic states. rev-vdW-DF2's also tested for a magnet, and the other methods have spin only where it found one. Free molecules and solids were relaxed in rev-vdW-DF2 too, in cells and meshes of their own, and each method has one cutoff for them and the slab. Atoms count as bonded within 1.22 times the sum of their covalent radii plus 0.1 Å, and hollows of different stacking aren't told apart. Wavenumbers are with the slab held still, so by the reduced mass the stretch of a bond to one of its atoms is too low, by up to about half where that atom is much the lighter.", "search": "The learned potential PET-MAD relaxed 112 starts, which were made by bringing the free molecule down onto the face, so a form that lies behind a barrier isn't among them. It then tried 96 changes to the lowest. Another learned potential relaxed 144 more starts. DFT relaxed 5 of the proposed structures.", "known_errors": ["Against 9 binding energies of H, O and small molecules on Ru, Rh and Ir, derived from measurements, the mean absolute error was 0.33 eV (29% of the mean size) in rev-vdW-DF2, 0.49 (43%) in r²SCAN+rVV10, 0.33 (29%) in optB88-vdW and 0.29 (25%) in RPBE. In rev-vdW-DF2, all of them were too strong. RPBE's error is mostly that of NH₃ and two alkanes, which it binds too weakly or not at all. In rev-vdW-DF2, 7 differences between them of over 0.2 eV (0.61 on average) were 25% off, and 100% had the right sign. So rev-vdW-DF2 missed our pass mark (0.2 eV and 25%, with differences under 50% off and 85% right in sign). Trends between faces are barely tested. No measured case had a halogen, a precursor or a large ligand, or was on Mo or a compound.", "A random 75 early fragments were searched again, about three times as hard and from another seed. In rev-vdW-DF2 that found a state over 0.1 eV lower (3% of a mean formation energy) in 6 of them, by at most 0.8 eV. The larger ones among them had had about 50 to 65 starts on PET-MAD, where later ones have 112."], "adsorption_energy_eV": {"reaction": "SiCl3CH3(g) → SiCl3CH3*", "rev-vdW-DF2": -0.48, "r²SCAN+rVV10": -0.52, "optB88-vdW": -0.58, "RPBE": 0.32, "range": "0.90 eV, 189% of their mean size (0.10 eV without RPBE)", "signs": "differ, but only by RPBE's"}, "formation_energy_eV": {"reaction": "CH4(g) + SiH4(g) + 3 HCl(g) → SiCl3CH3* + 4 H2(g)", "rev-vdW-DF2": -2.86, "r²SCAN+rVV10": -3.01, "optB88-vdW": -3.04, "RPBE": -1.64, "range": "1.40 eV, 53% of their mean size (0.18 eV without RPBE)", "signs": "agree"}, "desorption": {"about": "Whole, by detailed balance with an ideal gas, assuming that every collision sticks with no barrier, on 15 sites a nm². It may react sooner. The adsorbate's atoms vibrate harmonically on a rigid slab, with imaginary modes and those under 50 cm⁻¹ raised to that, which understates the entropy of what is loosely bound.", "°C": [200, 300, 400], "rev-vdW-DF2_zero_point_change_on_adsorbing_eV": 0.01, "free_energy_of_adsorption_at_10_Pa_eV": {"rev-vdW-DF2": [0.73, 0.97, 1.21], "r²SCAN+rVV10": [0.7, 0.94, 1.17], "optB88-vdW": [0.64, 0.87, 1.11]}, "log10_rate_constant_per_s": {"rev-vdW-DF2": [11.6, 12.3, 12.8], "r²SCAN+rVV10": [11.2, 12.0, 12.5], "optB88-vdW": [10.6, 11.5, 12.1], "range": [1.0, 0.8, 0.7]}, "unbound_at_this_structure_or_too_weakly_bound_for_a_rate_in": ["RPBE"]}, "in_rev-vdW-DF2": {"bonded": "no bond to the slab", "bonds_to_the_slab_Å": "none, and the nearest contact is 3.04 Å", "own_bonds_Å": {"C1–H2": 1.1, "C1–H3": 1.1, "C1–H4": 1.1, "C1–Si5": 1.84, "Si5–Cl6": 2.08, "Si5–Cl7": 2.05, "Si5–Cl8": 2.05}, "bader_charge_e": -0.04, "bader_charges_e": {"C1": -0.77, "H2": 0.04, "H3": 0.05, "H4": 0.04, "Si5": 2.81, "Cl6": -0.75, "Cl7": -0.74, "Cl8": -0.73}, "work_function_eV": {"clean": 4.7, "with_it": 4.51}, "largest_move_of_a_slab_atom_Å": 0.07, "wavenumbers_cm-1": "4i 26 37 42 50 59 150 158 172 208 212 217 415 516 556 738 787 794 1242 1388 1390 2933 3013 3034", "poses_and_their_eV_above_it_on_the_structures_mesh": [["no bond to the slab", 0.0], ["no bond to the slab", 0.03]], "structure_Å": "C1 0.00 0.00 3.20; H2 1.06 0.00 3.50; H3 -0.53 -0.80 3.74; H4 -0.06 -0.21 2.12; Si5 -0.77 1.63 3.58; Cl6 0.19 3.16 2.53; Cl7 -2.76 1.69 3.07; Cl8 -0.59 2.10 5.56"}, "run_times": ["a search for a fragment's poses with the learned potential PET-MAD (80 atoms): 650 s on 16 vCPUs (AMD EPYC).", "relaxations with a learned potential, and not DFT (80 atoms): 7 s on one shared H100.", "rev-vdW-DF2 relaxation of a slab, 6 runs (72 to 80 atoms): 31 to 568 s each on 16 vCPUs (AMD EPYC).", "rev-vdW-DF2 single point on a slab, with a search for lower electronic states, 3 runs (72 to 80 atoms): 15 to 494 s each on 16 vCPUs (AMD EPYC, Intel Xeon).", "r²SCAN+rVV10 single point on a slab, with a search for lower electronic states, 2 runs (72 to 80 atoms): 108 to 236 s each on 16 vCPUs (AMD EPYC).", "optB88-vdW single point on a slab, with a search for lower electronic states, 2 runs (72 to 80 atoms): 43 to 100 s each on 16 vCPUs (AMD EPYC).", "RPBE single point on a slab, with a search for lower electronic states, 2 runs (72 to 80 atoms): 35 to 151 s each on 16 vCPUs (AMD EPYC, Intel Xeon).", "rev-vdW-DF2 force constants of an adsorbate by finite differences in the DFT code, 2 runs (80 atoms): 525 to 651 s each on 16 vCPUs (AMD EPYC)."]}